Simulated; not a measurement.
{"formula": "Li2Se", "space_group": "Fm-3m", "property": "the cohesive energy, and the share of it that comes from correlation", "method": {"name": "AFQMC on cohesion, starting from the crystal as relaxed in r²SCAN", "program": "Our DFT code; VASP 6.6.1", "as_run": ["Our DFT code calculated the energy by auxiliary-field quantum Monte Carlo (AFQMC) for the structure that r²SCAN relaxed, in a supercell of 12 atoms at one k-point, with a basis made from PBEsol's orbitals. VASP carried it to the infinite crystal by the random-phase approximation (RPA) on Hartree–Fock orbitals."], "by_quantity": ["cohesive energy: AFQMC"], "in_general": "Auxiliary-field quantum Monte Carlo (AFQMC), without a constraint, in a supercell of up to 168 electrons, carried to the infinite crystal by Hartree–Fock and the random-phase approximation (RPA). It leaves out vibrations and spin–orbit coupling. Our DFT code does the random walk, with harder atomic datasets than a ground state's, at their own cutoff. VASP gives Hartree–Fock and the RPA. Our own scripts choose the supercells, extrapolate in the basis and the k-mesh, and add the parts.", "caveats": ["The error is judged from tests against measurements, the walk's noise and the supercell's shape."]}, "notes": ["Our DFT code calculated the energy by auxiliary-field quantum Monte Carlo (AFQMC) for the structure that r²SCAN relaxed, in a supercell of 12 atoms at one k-point, with a basis made from PBEsol's orbitals. VASP carried it to the infinite crystal by the random-phase approximation (RPA) on Hartree–Fock orbitals.", "All of these leave out spin–orbit coupling, which lowers a free atom of Se. That would make a measured cohesive energy lower by up to 0.04 eV per atom, which the error doesn't include.", "The error is judged from tests against measurements, the walk's noise and the supercell's shape. Much of it cancels between two forms of one formula, whose corrections have differed by about 0.02 eV per atom in our runs. The walk had 104 orbitals, and was carried to a complete basis by walking with more for each electron in a cell of 3 atoms."], "values": {"cohesive_energy_by_AFQMC_in_eV_per_atom": 3.43, "correction_by_AFQMC_to_the_cohesive_energy_in_eV_per_atom": 0.11, "share_of_the_cohesive_energy_that_comes_from_correlation_in_%": 30}, "structure": {"cell": {"a": 5.985}, "sites": [["Li", "8c", 0.25, 0.25, 0.25], ["Se", "4a", 0, 0, 0]], "relaxed_in": "r²SCAN", "starting_structure": "a measured one from the Crystallography Open Database"}, "notes_on_the_results": {"notes": ["Cohesive energy by AFQMC: 3.43 ± 0.06 eV per atom, from free atoms that are calculated in the same way, without zero-point motion.", "r²SCAN itself gives 3.32 eV per atom, so the correction by AFQMC is 0.11 ± 0.06.", "On the same structure, Hartree–Fock gives 2.40 eV per atom, and with the RPA's correlation on its orbitals it gives 3.16. The walk adds 0.27 to that, since the RPA overstates the free atoms' correlation more than the crystal's. So correlation gives 30 ± 1% of the cohesive energy."], "on_the_method": {"uncertainty_of_the_calculation": {"cohesive energy": "0.06 eV per atom"}}}, "run_times": {"this_calculation": ["Our DFT code, PBEsol ground state (3 atoms, 80 k-points): 1 s on 4 vCPUs (Intel Xeon).", "Our DFT code, free-projection AFQMC energy with its PBEsol orbitals, 4 runs (1 k-point): from 11 s (3 atoms, 8 correlated electrons, 26 orbitals, statistical error of 0.4 meV per atom) to 2.1 min (12 atoms, 32 correlated electrons, 104 orbitals, statistical error of 0.4 meV per atom) on 16 vCPUs, summing to 3.1 min."]}}